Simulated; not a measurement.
{"formula": "Rb2SiTe3", "space_group": "C2/m", "property": "refractive index and optical absorption", "method": {"name": "r²SCAN+rVV10 by independent particles, moved to HSE06's gap, without excitons, local fields, phonons or spin–orbit coupling", "program": "dft", "known_error": "In our tests on 54 crystals with direct gaps over 1.2 eV, it missed the refractive index measured below the gap by 3% on average, while Abbe numbers were about a quarter too high, and absorption near the edge was often only half the measured."}, "notes": ["If p, d or f levels of Te form a band edge, spin–orbit coupling mixes them, which can brighten a weak or forbidden transition, though not one that parity forbids, and can shrink the spread between polarisations.", "The onsets share the error of HSE06's gap. In our tests on 150 semiconductors to which it gave 1 to 4 eV, HSE06 missed the measured gap by 0.3 eV on average, and was up to about 1 eV too narrow in ionic ones.", "Coordinates of k are in the reciprocal axes of the conventional cell.", "The remaining notes are on the crystal's structure and ground state.", "Without spin–orbit coupling, a narrow gap in r²SCAN+rVV10 of a compound of Sb, Te, Hg or Tl can be too wide as well as too narrow."], "caution": "Some of these results are doubtful; see the notes after them.", "structure": {"cell": {"a": 14.522, "b": 7.557, "c": 10.514, "beta": 123.28}, "sites": [["Rb", "4i", 0.0907, 0, 0.3724], ["Rb", "4i", 0.3074, 0, 0.1767], ["Si", "4i", 0.3812, 0, 0.8141], ["Te", "4g", 0, 0.2498, 0], ["Te", "4i", 0.1972, 0, 0.7729], ["Te", "4i", 0.3917, 0, 0.5883]], "relaxed_in": "r²SCAN+rVV10", "starting_structure": "a calculated one from the Open Quantum Materials Database"}, "values": {"refractive_index_at_long_wavelengths": 2.23, "electronic_permittivity": 4.96, "refractive_index_at_589_nm": 2.43, "refractive_index_at_589_nm_by_polarisation": {"along b": 2.3, "at 20° from a": 2.47, "at 14° from c": 2.51}, "birefringence_at_long_wavelengths": 0.142, "birefringence_at_589_nm": 0.208, "abbe_number": null, "onset_of_direct_absorption_at_1_per_μm_eV": 2.19, "onset_above_band_gap_eV": 0.64, "onset_of_direct_absorption_at_10_per_μm_eV": 3.19, "direct_absorption_at_589_nm_per_μm": 0.88, "efficiency_of_an_ideal_solar_cell_0.5_μm_thick_by_direct_absorption_percent": 14.2}, "ground_state": {"method": "r²SCAN+rVV10", "program": "dft", "energy_above_hull_meV_per_atom": 10, "magnetic_order": "none"}, "notes_on_the_results": {"notes": ["Every transition is moved up by 0.49 eV, which makes the least direct gap 1.70 eV, as in HSE06. The band gap in HSE06 is 1.55 eV, and without phonons nothing is absorbed between the two.", "The transition across r²SCAN+rVV10's least direct gap, at the zone-boundary point k = (1, 0, −0.5), is forbidden or nearly so: its Kane energy 2|p|²/m is under 0.01 eV. The first transition at that point whose mean Kane energy is 1 eV or more lies 2.50 eV higher.", "Direct absorption that is under 1 per μm, but can still matter in a thick piece, begins at the least direct gap of 1.70 eV.", "Some polarisation reaches 1 per μm at 2.02 eV, and at 2.36 eV all of them do, a spread of 0.34 eV. The first polarisation lies along b and the last at 56° from c, 90° apart. In between, the strongest absorption falls back to 1.5 per μm, at 2.16 eV.", "Up to 9 eV, the mean ε₂, smoothed by 0.1 eV, has peaks of 4.0 at 3.9 eV and 9.9 at 5.7 eV.", "Light of 589 nm lies above the direct gap, so the index there is the real part of a complex one, which we haven't tested and which can change fast with the wavelength. The mean index rises by 0.1094 from 656 to 486 nm, for an Abbe number of 13.1, which doesn't count, since the crystal absorbs at or near those wavelengths.", "Sunlight (AM1.5G) offers 27.3 mA/cm² above the band gap of 1.55 eV, of which a film 500 nm thick on a mirror, with no reflection at its front, absorbs 12.5 by direct transitions. With only the radiative loss of a perfect absorber with that gap, a film's efficiency would be 14.2%.", "Spin–orbit coupling, which is left out, narrows the least direct gap by 0.06 eV, and may move the onsets by as much."]}, "run_times": {"this_property": ["HSE06 single point with band energies (12 atoms, 36 k-points, bands at 3 k-points): 31 s on 32 vCPUs (Intel Xeon).", "r²SCAN+rVV10 single point with independent-particle optics (12 atoms, 45 k-points, 151 bands, k·p interpolation between the k-points): 3.1 min on 4 vCPUs (Intel Xeon).", "r²SCAN+rVV10 single point with independent-particle optics (12 atoms, 45 k-points, 1 k-point for the optics, 22 empty bands): 65 s on 4 vCPUs (Intel Xeon).", "Together these used 33 vCPU-minutes."]}}